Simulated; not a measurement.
{"reaction": "[Fe(H₂O)₆]³⁺ + C₂H₃N₃ ⇌ [Fe(C₂H₃N₃)(H₂O)₅]³⁺ + H₂O", "what": "Binding of C₂H₃N₃, to give Fe(III) with 1 × 1,2,4-triazole, at a net charge of +3", "ligand": {"name": "1,2,4-triazole", "as_a_neutral_molecule": "C₂H₃N₃", "SMILES_without_its_movable_protons,_and_with_its_donors_numbered": "c1[n:3]c[n-:1][n:2]1"}, "about": "An equilibrium in water at 25 °C and infinite dilution, of the sort that decides what wet etches, cleans and polishes dissolve and keep in solution. A complex here has one central atom, and is given in its lowest form found, with whatever number of bound waters that has. Ions and ligands are crossed to fill series, so many of these species would really precipitate, polymerise or react further, or form too slowly to be seen, and none of that is considered.", "series": ["Binding of C₂H₃N₃, to give M(III) with 1 × 1,2,4-triazole, at a net charge of +3", "Binding of L, with a charge of 0, to give Fe(III) with 1 × L, at a net charge of +3", "Binding of C₂H₃N₃, to give Fe(III) with n × 1,2,4-triazole, at a net charge of +3"], "method": {"solvent": "There are two models of the water, both inside a continuum. The fuller one gives each solute 12 explicit outer waters, beyond any that are bound to its centre. The other has no outer waters. The continuum has no hydrogen bonds, and hydrates small or highly charged ions too weakly, so without outer waters a reaction that neutralises charge is often too favourable by many powers of ten.", "structures": "The learned potential OrbMol-v2, with a cheap continuum and corrections from DFT, searched the number of bound waters, the donors, the protons' places, the shape and the conformation. The lowest forms were then relaxed in B3LYP-D4 by PySCF, in C-PCM water with SMD's radii, with def2-SVP on H to F, def2-TZVP on heavier atoms (less the main groups' f functions), and diffuse functions on N, chalcogens and halogens. They were ranked by their free energy in ωB97M-V, the main method, less 8 kJ/mol for each bound water, which is our estimate of its gain from outer waters. The lowest was given outer waters, as were any close second and any likely form with one or two more bound waters, which may last only among outer ones. The lowest of those was then taken, by that method and the potential's vibrations, or by DFT's own where those were in doubt. It's used in every method. The model with no outer waters uses the form from which that cluster was begun, which needn't be its own lowest. Except under its clusters, a species is described below as it is with no outer waters.", "outer_waters": "The learned potential searched about 250 arrangements of the outer waters on that form, and B3LYP-D4 relaxed the whole of the likeliest cluster in which the solute keeps its protons and ligands. Its vibrations are from one-sided differences of DFT's forces, less the potential's estimate of their anharmonic error. A solute X has the chemical potential of X(H₂O)₁₂, less that of (H₂O)₁₂ at a twelfth of the liquid's concentration. One minimum so stands for the liquid's many arrangements. Bound waters may come off as it relaxes, which leaves more than 12 outer ones, and those further ones are subtracted at water's own chemical potential. The solute's conformation isn't searched again among the waters, so it may keep an inner hydrogen bond that they would really open. A free ligand, or an ion with only water's ligands, usually has the mean of two or three independent searches. Any CCSD(T) value with outer waters is ωB97M-V's, plus what CCSD(T) changes in the reaction without them, in which each proton is for this counted as H₃O⁺ less H₂O. There is none if a species has another form among the waters.", "free_energies": "All methods share the terms for nuclear motion: a rigid rotor with B3LYP-D4's unscaled harmonic vibrations, from differences of its forces, with Grimme's free-rotor entropy for modes under about 100 cm⁻¹. Small imaginary wavenumbers, which waters' nearly free turns often give, count as real. The terms include the spin's multiplicity and the symmetry number, which for a complex and its clusters is that of its donors on the nearest ideal polyhedron, halved if it's chiral and its ligand isn't. A linear complex has the whole molecule's, if that is larger. Other forms, conformers and orbital degeneracy aren't counted. Solutes are at 1 mol/L, and water is the pure liquid.", "stand_ins": "So it searched again, with a closed-shell element standing in for the centre, for the forms of [Fe(C₂H₃N₃)(H₂O)₅]³⁺. DFT relaxed both results with the real element, and the second was taken if it was clearly lower or a new form.", "energies": "Final energies are single points by PySCF, in the def2-TZVPD basis with density fitting, in SMD's continuum of water at 25 °C, with SMD18's radii for Br and I and at least 2 Å for each metal. Elements past Kr have def2's scalar-relativistic core potentials, and there is no other relativity, no spin–orbit coupling and no counterpoise correction. The second continuum is C-PCM, with 1.2 times the van der Waals radii (1.32 Å for H, and at least 2.4 Å for metals) and no surface tensions. The values in a vacuum are on the same structures. There most ions with two or more negative charges don't bind their last electrons, which only the basis holds in. Open shells are unrestricted. Several fillings of the centre's open shell were tried where its levels lie close.", "water": "With outer waters, a water molecule's chemical potential is the step from (H₂O)₁₂ to (H₂O)₁₃, by the means of about 16 searches of each. Without them, it's that of one molecule in the continuum, at 55.34 mol/L.", "properties": "Charges, spins and Wiberg's bond orders are of ωB97M-V's orbitals in SMD, in intrinsic atomic orbitals that are built on the free atoms' Hartree–Fock orbitals. The frontier levels are that calculation's too, where the lowest empty one is often a diffuse state, and the dipole is about the centre of mass.", "tests": "Of 464 species that were searched again with twice the starts, 13 came out over 14 kJ/mol lower with outer waters, which is 2.5 powers of ten in a constant, and 13 as much higher. The largest fall was 25 kJ/mol. Of 925 searches of outer waters on ions that had several, 1 ended over 25 kJ/mol above their middle one, or the lower of two. Such a stray is left out, but wouldn't be noticed in a complex with a ligand, which nearly always has only one. In 189 reactions with no outer waters, ωB97M-V/def2-QZVPPD was 2.9 kJ/mol from the main method on average (4.2% of their free energies' mean size). In 189 reactions with no outer waters, ωB97M-V by Psi4 was 0.9 kJ/mol from the main method on average (1.3% of their free energies' mean size).", "runs": "The runs below include those on rival forms, whose warnings needn't apply to the forms that are used."}, "results": [{"model": "with 12 outer waters", "equation": "[Fe(H₂O)₆]³⁺ + C₂H₃N₃ ⇌ [Fe(C₂H₃N₃)(H₂O)₅]³⁺ + H₂O", "known_error": "Against 553 binding constants that were measured, or follow from measured constants, ωB97M-V's values with 12 outer waters were 2.5 powers of ten off on average (50% of their mean size), with a mean error of +1.8. The other methods' average misses were: PBE0-D3(BJ) 3.3, r²SCAN-D4 2.9, CCSD(T) 2.5 (on 131). Between like-charged cases that differ only in the ion or the ligand, the 2741 changes were off by 67% of their measured mean size, and 92% of the 1754 of a power of ten or more had the right sign. Within one oxidation state, the 2708 changes were off by 67% of their measured mean size, and 92% of the 1736 of a power of ten or more had the right sign. The check of ωB97M-V, whose marks were 2 powers of ten, 50% and 85%, was missed. For the 270 with a ligand that we class, like this one, as binding by one donor, the mean error was +0.3, with a standard deviation of 1.9. For the 19 with this ion, the mean error was +2.4, with a standard deviation of 4.2. Too few have this case's charges or this ligand to give an error for those.", "scatter": "Independent searches of one solute's outer waters scatter by about 6 kJ/mol, which here is a standard deviation of about 1.3 in the value.", "log₁₀ K of binding": {"ωB97M-V": -0.1, "PBE0-D3(BJ)": 0.4, "r²SCAN-D4": 0.0}, "agreement": "The 3 methods differ in sign, and span 0.5. They share the structures and the model of the water, whose errors aren't in that spread."}, {"model": "with no outer waters", "equation": "[Fe(H₂O)₆]³⁺ + C₂H₃N₃ ⇌ [Fe(C₂H₃N₃)(H₂O)₅]³⁺ + H₂O", "known_error": "Against 553 binding constants that were measured, or follow from measured constants, ωB97M-V's values with no outer waters were 9.3 powers of ten off on average (185% of their mean size), with a mean error of +9.3. The other methods' average misses were: PBE0-D3(BJ) 10.0, r²SCAN-D4 10.1, LC-ωPBE-D3(BJ) 10.4, CCSD(T) 9.1 (on 188). Between like-charged cases that differ only in the ion or the ligand, the 2741 changes were off by 121% of their measured mean size, and 93% of the 1754 of a power of ten or more had the right sign. Within one oxidation state, the 2708 changes were off by 120% of their measured mean size, and 93% of the 1736 of a power of ten or more had the right sign. The check of ωB97M-V, whose marks were 2 powers of ten, 50% and 85%, was missed. For the 270 with a ligand that we class, like this one, as binding by one donor, the mean error was +6.9, with a standard deviation of 5.1. For the 19 with this ion, the mean error was +18.2, with a standard deviation of 9.7. Too few have this case's charges or this ligand to give an error for those.", "log₁₀ K of binding": {"ωB97M-V": 1.6, "PBE0-D3(BJ)": 2.5, "r²SCAN-D4": 1.8, "LC-ωPBE-D3(BJ)": 2.9}, "agreement": "The 4 methods agree in sign, and span 1.3, or 81% of ωB97M-V's value. They share the structures and the model of the water, whose errors aren't in that spread.", "in_another_continuum": {"ωB97M-V in C-PCM": 5.5}}], "free_energy's_parts_kJ_per_mol": {"ωB97M-V energy in a vacuum": -227.8, "ωB97M-V SMD solvation": 201.1, "B3LYP-D4 nuclear motion, with spin and symmetry": 17.7, "total with no outer waters": -9.0, "ωB97M-V change to the model with outer waters": 9.8, "total with 12 outer waters": 0.8}, "species": [{"species": "[Fe(H₂O)₆]³⁺", "spin": "sextet", "spins_tried": ["sextet"], "ωB97M-V_⟨S²⟩": 8.754, "coordination_number": 6, "shape": "octahedral", "bonds_to_the_centre": [{"donor": "H₂O", "B3LYP-D4_lengths_Å": [2.031, 2.032, 2.033, 2.034, 2.035, 2.036], "ωB97M-V_bond_orders": [0.27, 0.26, 0.27, 0.27, 0.27, 0.27]}], "ωB97M-V_charges_e": {"Fe": 2.03, "H₂O, on average": 0.16}, "ωB97M-V_spin_on_the_centre": 4.42, "most_positive_proton": {"on": "O", "ωB97M-V_charge_e": 0.46, "B3LYP-D4_bond_length_Å": 0.974}, "ωB97M-V_levels_eV": {"highest filled": -12.939, "lowest empty": -2.692}, "ωB97M-V_dipole_D": 3.85, "ωB97M-V_SMD_solvation_energy_kJ_per_mol": -1959.8, "B3LYP-D4_zero_point_energy_kJ_per_mol": 389.2, "symmetry_number": 24, "searched": {"relaxations by the learned potential": 264, "constitutions ranked by DFT": 7, "forms that DFT began to relax": 4}, "its_clusters_with_outer_waters": [{"hydrogen_bonds_given_to_the_outer_waters": 12, "hydrogen_bonds_taken_from_them": 2, "ωB97M-V_charge_on_them_e": 1.03, "B3LYP-D4_bonds_to_the_centre_Å": {"H₂O": [2.023, 2.024, 2.038, 2.044, 2.055, 2.057]}, "ωB97M-V_chemical_potential_less_that_with_no_outer_waters_kJ_per_mol": -102.1}, {"hydrogen_bonds_given_to_the_outer_waters": 12, "hydrogen_bonds_taken_from_them": 1, "ωB97M-V_charge_on_them_e": 1.04, "B3LYP-D4_bonds_to_the_centre_Å": {"H₂O": [2.01, 2.022, 2.025, 2.03, 2.066, 2.083]}, "ωB97M-V_chemical_potential_less_that_with_no_outer_waters_kJ_per_mol": -101.3}, {"hydrogen_bonds_given_to_the_outer_waters": 12, "hydrogen_bonds_taken_from_them": 1, "ωB97M-V_charge_on_them_e": 1.06, "B3LYP-D4_bonds_to_the_centre_Å": {"H₂O": [2.021, 2.022, 2.025, 2.046, 2.066, 2.074]}, "ωB97M-V_chemical_potential_less_that_with_no_outer_waters_kJ_per_mol": -102.6}]}, {"species": "C₂H₃N₃", "spin": "singlet", "the_ligands'_movable_protons_are_on": {"ring N (like atom 1)": 1}, "most_positive_proton": {"on": "N", "ωB97M-V_charge_e": 0.378, "B3LYP-D4_bond_length_Å": 1.02}, "ωB97M-V_most_negative_donor's_charge_e": -0.51, "ωB97M-V_levels_eV": {"highest filled": -10.079, "lowest empty": 1.347}, "ωB97M-V_dipole_D": 4.02, "ωB97M-V_SMD_solvation_energy_kJ_per_mol": -46.5, "B3LYP-D4_zero_point_energy_kJ_per_mol": 157.5, "symmetry_number": 1, "searched": {"relaxations by the learned potential": 132, "constitutions ranked by DFT": 2, "forms that DFT began to relax": 2}, "its_clusters_with_outer_waters": [{"hydrogen_bonds_given_to_the_outer_waters": 1, "hydrogen_bonds_taken_from_them": 3, "ωB97M-V_charge_on_them_e": -0.1, "ωB97M-V_chemical_potential_less_that_with_no_outer_waters_kJ_per_mol": 20.5}, {"hydrogen_bonds_given_to_the_outer_waters": 1, "hydrogen_bonds_taken_from_them": 3, "ωB97M-V_charge_on_them_e": -0.1, "ωB97M-V_chemical_potential_less_that_with_no_outer_waters_kJ_per_mol": 21.4}, {"hydrogen_bonds_given_to_the_outer_waters": 1, "hydrogen_bonds_taken_from_them": 2, "ωB97M-V_charge_on_them_e": -0.1, "ωB97M-V_chemical_potential_less_that_with_no_outer_waters_kJ_per_mol": 20.8}]}, {"species": "[Fe(C₂H₃N₃)(H₂O)₅]³⁺", "spin": "sextet", "spins_tried": ["sextet"], "ωB97M-V_⟨S²⟩": 8.754, "coordination_number": 6, "shape": "octahedral", "opposite_each_other": ["H₂O and H₂O", "H₂O and H₂O", "H₂O and ring N (like atom 1) of C₂H₃N₃"], "bonds_to_the_centre": [{"donor": "ring N (like atom 1) of C₂H₃N₃", "B3LYP-D4_lengths_Å": [2.064], "ωB97M-V_bond_orders": [0.31]}, {"donor": "H₂O", "B3LYP-D4_lengths_Å": [2.022, 2.05, 2.051, 2.057, 2.063], "ωB97M-V_bond_orders": [0.27, 0.24, 0.25, 0.26, 0.24]}], "ωB97M-V_charges_e": {"Fe": 2.0, "C₂H₃N₃": 0.27, "H₂O, on average": 0.15}, "ωB97M-V_spin_on_the_centre": 4.4, "the_ligands'_movable_protons_are_on": {"ring N (like atom 3)": 1}, "most_positive_proton": {"on": "O", "ωB97M-V_charge_e": 0.461, "B3LYP-D4_bond_length_Å": 0.973}, "ωB97M-V_levels_eV": {"highest filled": -11.112, "lowest empty": -2.651}, "ωB97M-V_dipole_D": 8.41, "ωB97M-V_SMD_solvation_energy_kJ_per_mol": -1774.4, "B3LYP-D4_zero_point_energy_kJ_per_mol": 488.9, "symmetry_number": 4, "searched": {"relaxations by the learned potential": 704, "constitutions ranked by DFT": 65, "forms that DFT began to relax": 19}, "other_forms": [{"form": "[Fe(C₂H₄N₃)(OH)(H₂O)₄]³⁺", "spin": "sextet", "shape": "octahedral", "donors": {"ring N (like atom 1) of C₂H₄N₃": 1, "H₂O": 4, "OH": 1}, "the_ligands'_movable_protons_are_on": {"ring N (like atom 3)": 1, "ring N (like atom 1)": 1}, "free_energy_above_it_with_no_outer_waters_kJ_per_mol": {"ωB97M-V": 10.0, "PBE0-D3(BJ)": 10.8, "r²SCAN-D4": 5.2, "LC-ωPBE-D3(BJ)": 3.4}}, {"form": "[Fe(C₂H₃N₃)(H₂O)₆]³⁺", "spin": "sextet", "shape": "pentagonal bipyramidal", "donors": {"ring N (like atom 1) of C₂H₃N₃": 1, "H₂O": 6}, "the_ligands'_movable_protons_are_on": {"ring N (like atom 3)": 1}, "free_energy_above_it_with_no_outer_waters_kJ_per_mol": {"ωB97M-V": 34.3, "PBE0-D3(BJ)": 38.7, "r²SCAN-D4": 26.6, "LC-ωPBE-D3(BJ)": 42.1}}], "B3LYP-D4_harmonic_wavenumbers_cm⁻¹": "47 66 77 80 97 112 133 138 151 158 172 181 192 195 211 235 246 255 296 329 341 351 383 406 425 439 445 611 632 645 677 683 688 697 722 820 893 920 979 994 1074 1119 1165 1231 1343 1441 1529 1560 1563 1582 1582 1584 1589 3288 3296 3376 3560 3706 3707 3708 3714 3749 3785 3786 3789 3797", "B3LYP-D4_atoms_Å": "Fe 0.000 0.000 0.000; C 3.387 -1.899 1.351; N 2.506 -2.834 1.810; C 1.277 -2.413 1.468; N 1.408 -1.264 0.823; N 2.735 -0.938 0.748; H 4.466 -1.962 1.477; H 0.344 -2.929 1.683; O -1.593 -1.163 0.448; O 1.624 1.172 -0.467; O 0.080 -1.034 -1.783; O -1.154 1.450 -0.878; O -0.248 0.950 1.800; H 2.733 -3.693 2.318; H -2.250 -0.900 1.116; H -2.035 -1.714 -0.221; H 2.437 0.686 -0.176; H 1.747 1.416 -1.402; H 0.935 -1.409 -2.060; H -0.296 -0.586 -2.562; H -2.029 1.206 -1.228; H -0.753 2.075 -1.508; H -0.266 0.437 2.628; H -0.949 1.624 1.865", "forms_compared_with_outer_waters": {"about": "Each is from its own search, and as DFT left it. Their free energies are by ωB97M-V and the learned potential's vibrations, and are unsure by about 10 kJ/mol. ", "forms": [{"form": "[Fe(C₂H₃N₃)(H₂O)₅]³⁺", "spin": "sextet", "shape": "octahedral", "donors": {"ring N (like atom 1) of C₂H₃N₃": 1, "H₂O": 5}, "the_ligands'_movable_protons_are_on": {"ring N (like atom 3)": 1}, "free_energy_kJ_per_mol": 0}, {"form": "[Fe(C₂H₄N₃)(OH)(H₂O)₄]³⁺", "spin": "sextet", "shape": "octahedral", "donors": {"ring N (like atom 1) of C₂H₄N₃": 1, "H₂O": 4, "OH": 1}, "the_ligands'_movable_protons_are_on": {"ring N (like atom 3)": 1, "ring N (like atom 1)": 1}, "free_energy_kJ_per_mol": 24}]}, "its_clusters_with_outer_waters": [{"hydrogen_bonds_given_to_the_outer_waters": 10, "hydrogen_bonds_taken_from_them": 2, "ωB97M-V_charge_on_them_e": 0.84, "B3LYP-D4_bonds_to_the_centre_Å": {"ring N (like atom 1) of C₂H₃N₃": [2.108], "H₂O": [2.017, 2.033, 2.047, 2.048, 2.078]}, "ωB97M-V_chemical_potential_less_that_with_no_outer_waters_kJ_per_mol": -80.4}], "the_first_cluster's_B3LYP-D4_atoms_Å": "Fe 0.000 0.000 0.000; C 3.298 -2.083 1.419; N 2.377 -2.918 1.972; C 1.172 -2.413 1.647; N 1.356 -1.319 0.930; N 2.697 -1.107 0.781; H 4.374 -2.220 1.504; H 0.212 -2.839 1.928; O -1.529 -1.307 0.293; O 1.691 1.194 -0.187; O 0.453 -0.886 -1.754; O -1.221 1.356 -0.930; O -0.401 0.923 1.782; H 2.565 -3.779 2.541; H -2.133 -1.043 1.038; H -2.098 -1.459 -0.519; H 2.463 0.585 -0.100; H 1.774 1.730 -1.032; H 0.083 -1.792 -1.987; H 0.502 -0.336 -2.585; H -1.573 1.108 -1.834; H -0.942 2.320 -0.968; H -0.354 1.930 1.792; H -1.271 0.658 2.172; O -2.860 -0.080 2.250; H -3.372 0.576 1.709; H -3.409 -0.339 3.004; O -0.435 3.872 -0.899; H -1.084 4.546 -1.151; H -0.339 3.917 0.091; O 1.585 2.732 -2.321; H 2.337 3.292 -2.567; H 0.908 3.329 -1.918; O -0.117 3.541 1.740; H 0.859 3.586 1.886; H -0.548 4.092 2.440; O -0.628 -3.214 -2.317; H -0.465 -3.522 -3.222; H -1.549 -2.867 -2.319; O -2.106 0.600 -3.310; H -1.228 0.648 -3.758; H -2.697 1.201 -3.790; O 0.546 0.732 -3.871; H 1.086 0.509 -4.644; H 0.959 1.527 -3.453; O -1.317 5.093 3.646; H -2.208 5.378 3.386; H -1.447 4.632 4.491; O -2.867 -1.676 -1.961; H -3.823 -1.839 -1.970; H -2.709 -0.879 -2.521; O 2.809 -5.181 3.487; H 3.339 -5.020 4.284; H 3.278 -5.892 3.020; O -3.700 1.742 0.461; H -4.417 1.486 -0.139; H -2.877 1.615 -0.058; O 2.568 3.122 1.785; H 3.143 3.761 1.337; H 2.371 2.442 1.108"}], "run_times": ["a search by a learned potential (OrbMol-v2, with a cheap continuum), with single points by B3LYP-D4 in C-PCM water in PySCF, 4 runs (3 to 27 atoms): 18 to 768 s each on 8 vCPUs (AMD EPYC, Intel Xeon).", "relaxation of the likeliest forms by B3LYP-D4 in C-PCM water, in PySCF (22 atoms): 554 s on 8 vCPUs (AMD EPYC).", "a search by a learned potential (OrbMol-v2, with a cheap continuum), with single points and forces by B3LYP-D4 in C-PCM water in PySCF, 3 runs (22 to 27 atoms): 166 to 968 s each on 8 vCPUs (AMD EPYC).", "relaxation of the likeliest forms by B3LYP-D4 in C-PCM water, in PySCF, 2 runs (3 to 8 atoms): 17 to 44 s each on 4 vCPUs (AMD EPYC).", "vibrations by B3LYP-D4 in C-PCM water, in PySCF, 2 runs (3 to 8 atoms): 5 to 62 s each on 4 vCPUs (AMD EPYC).", "def2-TZVPD single points in PySCF, in four functionals in SMD water, and in ωB97M-V also in C-PCM and a vacuum, 10 runs (3 to 27 atoms): 11 to 2,000 s each on 4 vCPUs (AMD EPYC, Intel Xeon).", "vibrations by B3LYP-D4 in C-PCM water, in PySCF, 4 runs (19 to 27 atoms): 302 to 1,222 s each on 16 vCPUs (AMD EPYC).", "a search of outer waters by a learned potential (OrbMol-v2, with a cheap continuum), 8 runs (44 to 60 atoms): 694 to 1,593 s each on 32 vCPUs (AMD EPYC, Intel Xeon).", "relaxation with outer waters by B3LYP-D4 in C-PCM water, in PySCF, 6 runs (44 to 55 atoms): 395 to 1,444 s each on 16 vCPUs (AMD EPYC, Intel Xeon).", "vibrations with outer waters by B3LYP-D4 in C-PCM water, in PySCF, 16 runs (44 to 60 atoms): 1,163 to 2,659 s each on 32 vCPUs (AMD EPYC, Intel Xeon).", "def2-TZVPD single points in PySCF, in three functionals in SMD water, 6 runs (44 to 55 atoms): 509 to 1,897 s each on 16 vCPUs (AMD EPYC).", "relaxation of the likeliest forms by B3LYP-D4 in C-PCM water, in PySCF, 3 runs (24 to 27 atoms): 187 to 962 s each on 16 vCPUs (AMD EPYC, Intel Xeon).", "a search by a learned potential (OrbMol-v2, with a cheap continuum and a closed-shell stand-in for the centre), with single points and forces by B3LYP-D4 in C-PCM water in PySCF (24 atoms): 901 s on 8 vCPUs (AMD EPYC).", "relaxation with outer waters by B3LYP-D4 in C-PCM water, in PySCF, 2 runs (60 atoms): 1,307 to 1,633 s each on 32 vCPUs (AMD EPYC).", "def2-TZVPD single points in PySCF, in three functionals in SMD water, 2 runs (60 atoms): 1,159 to 2,153 s each on 32 vCPUs (AMD EPYC, Intel Xeon)."]}